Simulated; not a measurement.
{"formula": "C10H24GaN3", "space_group": "P-1", "property": "refractive index and optical absorption", "method": {"name": "r²SCAN+rVV10 by independent particles, moved to HSE06's gap, without excitons, local fields, phonons or spin–orbit coupling", "program": "dft", "known_error": "In our tests on three crystals of molecules or rare-gas atoms the refractive index was 6 to 9% too high, partly because their relaxed cells are denser than the measured ones."}, "notes": ["The onsets rest on HSE06's gap, which is too narrow in such crystals, and leave out excitons, which lower a real edge and so take back much of that error, or reverse it. In our two tests, that gap lay 0.3 and 0.4 eV above the measured edge of absorption.", "The remaining notes are on the crystal's structure and ground state.", "In a crystal of molecules, the gap in r²SCAN+rVV10 was typically 35 to 45% narrower than by G₀W₀ in our tests."], "values": {"refractive_index_at_long_wavelengths": 1.62, "electronic_permittivity": 2.64, "refractive_index_at_589_nm": 1.64, "refractive_index_at_589_nm_by_polarisation": {"along b": 1.63, "at 31° from a": 1.64, "at 51° from c": 1.65}, "birefringence_at_long_wavelengths": 0.02, "birefringence_at_589_nm": 0.021, "abbe_number": 55, "onset_of_direct_absorption_at_1_per_μm_eV": 5.85, "onset_above_band_gap_eV": 0.3, "onset_of_direct_absorption_at_10_per_μm_eV": 6.88, "direct_absorption_at_589_nm_per_μm": 0, "efficiency_of_an_ideal_solar_cell_0.5_μm_thick_by_direct_absorption_percent": 0.0}, "structure": {"cell": {"a": 8.336, "b": 9.173, "c": 9.502, "alpha": 69.36, "beta": 64.16, "gamma": 72.33}, "sites": [["N", "2i", 0.0438, 0.3481, 0.3958], ["N", "2i", 0.2316, 0.1086, 0.3159], ["N", "2i", 0.2285, 0.1546, 0.5516], ["H", "2i", 0.0305, 0.0007, 0.6691], ["H", "2i", 0.052, 0.0949, 0.793], ["H", "2i", 0.0924, 0.2913, 0.1827], ["H", "2i", 0.1079, 0.8401, 0.4728], ["H", "2i", 0.1179, 0.4548, 0.8948], ["H", "2i", 0.1463, 0.2541, 0.9119], ["H", "2i", 0.1902, 0.6841, 0.6127], ["H", "2i", 0.1837, 0.7091, 0.9243], ["H", "2i", 0.2201, 0.6537, 0.4277], ["H", "2i", 0.2225, 0.9391, 0.7251], ["H", "2i", 0.2448, 0.7645, 0.142], ["H", "2i", 0.2536, 0.3844, 0.4323], ["H", "2i", 0.2787, 0.3413, 0.1898], ["H", "2i", 0.2649, 0.0574, 0.1058], ["H", "2i", 0.3072, 0.5173, 0.9641], ["H", "2i", 0.3487, 0.5674, 0.1881], ["H", "2i", 0.3963, 0.9192, 0.2169], ["H", "2i", 0.3996, 0.479, 0.6426], ["H", "2i", 0.3931, 0.9671, 0.4496], ["H", "2i", 0.4165, 0.6804, 0.8856], ["H", "2i", 0.4178, 0.2824, 0.6439], ["H", "2i", 0.4508, 0.3231, 0.7971], ["H", "2i", 0.4511, 0.1575, 0.3368], ["H", "2i", 0.4614, 0.1053, 0.096], ["Ga", "2i", 0.0027, 0.4049, 0.7074], ["C", "2i", 0.1288, 0.7121, 0.5234], ["C", "2i", 0.1265, 0.0423, 0.6904], ["C", "2i", 0.1419, 0.3178, 0.5091], ["C", "2i", 0.1651, 0.276, 0.2604], ["C", "2i", 0.1668, 0.3687, 0.8227], ["C", "2i", 0.243, 0.6451, 0.1431], ["C", "2i", 0.2902, 0.6378, 0.9708], ["C", "2i", 0.3368, 0.0924, 0.4125], ["C", "2i", 0.3447, 0.0446, 0.1765], ["C", "2i", 0.369, 0.363, 0.7217]], "relaxed_in": "r²SCAN+rVV10", "starting_structure": "a measured one from the Crystallography Open Database"}, "ground_state": {"method": "r²SCAN+rVV10", "program": "dft", "energy_above_hull_meV_per_atom": 160, "magnetic_order": "none"}, "notes_on_the_results": {"notes": ["Every transition is moved up by 1.05 eV, which makes the least direct gap 5.55 eV, as in HSE06. That is also its band gap.", "The transition across r²SCAN+rVV10's least direct gap, at Γ, is forbidden or nearly so: its Kane energy 2|p|²/m is under 0.01 eV. The first transition at that point whose mean Kane energy is 1 eV or more lies 2.19 eV higher.", "Some polarisation reaches 1 per μm at 5.74 eV, and at 6.14 eV all of them do, a spread of 0.40 eV. The first polarisation lies at 27° from a and the last at 29° from b, 78° apart.", "The remaining notes are on the crystal's structure and ground state.", "Its volume ends 6% smaller than in the measured structure from which it began. The calculation leaves out thermal and zero-point expansion."]}, "run_times": {"this_property": ["HSE06 single point with band energies (76 atoms, 12 k-points, bands at 6 k-points): 25 s on 32 vCPUs (Intel Xeon).", "r²SCAN+rVV10 single point with independent-particle optics (76 atoms, 36 k-points, 254 bands, k·p interpolation between the k-points): 54 s on 16 vCPUs (AMD EPYC).", "r²SCAN+rVV10 single point with independent-particle optics (76 atoms, 36 k-points, 1 k-point for the optics, 107 empty bands): 37 s on 16 vCPUs (AMD EPYC).", "Together these used 38 vCPU-minutes."]}}